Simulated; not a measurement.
{"formula": "Rb4Pt2AsP", "space_group": "Amm2", "property": "band gap", "method": {"name": "HSE06, without phonons or spin–orbit coupling", "program": "dft", "known_error": "In our tests HSE06 closed several narrow gaps, of up to 0.3 eV, and an optical one of 0.75 eV. A zero can also be false where the real crystal has a lower symmetry."}, "notes": ["The remaining notes are on the crystal's structure and ground state.", "r²SCAN+rVV10 can give a metal moments that are too large, or that the real one lacks, and can choose the wrong order."], "caution": "The crystal's structure or ground state is in some doubt; see the notes after the results.", "values": {"band_gap_eV": 0.0, "sizes_of_the_largest_moments_within_atomic_spheres_μB": {"P": 0.17, "Pt": 0.14}}, "structure": {"cell": {"a": 5.763, "b": 10.205, "c": 7.8}, "sites": [["Rb", "4d", 0, 0.1709, 0], ["Rb", "4e", 0.5, 0.1731, 0.2991], ["Pt", "4c", 0.2479, 0, 0.6571], ["As", "2a", 0, 0, 0.4009], ["P", "2b", 0.5, 0, 0.8846]], "relaxed_in": "r²SCAN+rVV10", "starting_structure": "a calculated one from the Open Quantum Materials Database"}, "ground_state": {"method": "r²SCAN+rVV10", "program": "dft", "energy_above_hull_meV_per_atom": 15, "band_gap_eV": 0.0, "band_gap_with_spin_orbit_eV": 0.0, "magnetic_order": "antiferromagnetic", "kind_of_order_is_decided_in_this_method": false}, "notes_on_the_results": {"notes": ["The remaining notes are on the crystal's structure and ground state.", "The magnetic order is undecided, since the lowest states are too close to rank with confidence.", "Spin–orbit coupling takes the ground state's density of states at the Fermi level from 0.19 to 0.25 per eV per atom."]}, "run_times": {"this_property": ["HSE06 single point with band energies (16 atoms, 54 k-points, bands at 10 k-points, spin-polarised): 71 s on 32 vCPUs (Intel Xeon)."]}}